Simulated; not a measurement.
{"molecule": "CH3CHF", "what": "The cross section and rate for the ionisation of 1-fluoroethyl radical by electrons, with its polarisability, in the gas", "formula": "C2H4F", "smiles": "F[CH]C", "about": "Each species is calculated as one molecule in vacuum, in its lowest form found. Molecules are chosen to fill series, and some have never been made.", "series": ["The ions of fluoroethyl radicals, in the gas"], "method": {"structure": "The lowest form found of the neutral, a doublet, from starts that the learned potential OrbMol-v2 proposed. It was relaxed in ωB97X-D3(BJ), in PySCF.", "cross_section": "The binary-encounter-Bethe (BEB) model of Kim and Rudd (Phys. Rev. A 50, 3954), a formula with no fitted constant, on the binding and kinetic energies of Hartree–Fock orbitals from PySCF 2.15.1. Those are in def2-TZVP. The level with the largest share (99%) of the orbital that ωB97X-D3(BJ)'s ion lacks is moved to ωB97M-V's vertical ionisation energy, as is any that lies above that, and the others keep Hartree–Fock's energies, which are often too deep. The rates depend strongly on those levels, so they're rougher than the peak. It's the total over all the ions that a collision gives, but leaves out excitation followed by autoionisation. Orbitals of like energies are listed together.", "on_G₀W₀'s_levels": "The same sum, on ωB97X-D3(BJ)'s orbitals in that basis, with their binding energies from PySCF's G₀W₀ (density-fitted, by analytic continuation), and with no level moved. Each estimates a band of the photoelectron spectrum, without spin–orbit coupling, though beyond about 20 eV a real band often breaks up into satellites. Levels that DFT puts deeper than 40 eV only keep DFT's energies, and are marked so. A level's make-up is Löwdin's, in the free atoms' orbitals. Each spin has levels of its own, which only roughly stand for the ion's multiplets.", "dipole_and_polarisability": "ωB97M-V without its VV10 term, in PySCF, with all electrons in x2c-TZVPPall and diffuse functions. The polarisability is the electronic part alone, from the dipole in small static fields."}, "checks_against_measurements": ["On 13 measured peak cross sections of main-group molecules (etchants, CO2 and halides of Si, Ga, Ge and Sn), BEB on Hartree–Fock's levels is off by a mean of 1.54 Å² (20.6%), and it misses the limits that were set beforehand (20% in values, 50% in their differences, and 85% of those with the right sign). Its mean signed error is -9.8%, and its largest is 3.71 Å². Its differences between related molecules are 38% off, and 10 of the 11 that are clearly not zero have the right sign. On those 13, BEB on G₀W₀'s levels is off by 22.7%, and misses the limits too. On 7 more (alcohols, oxides of nitrogen and C2H2), which are too few to judge, the two are off by 12.5% and 20.6%, or 16.1% and 19.5% with a rough value for SiMe4.", "The rates, and the cross sections away from the peak, aren't checked.", "On 240 measured photoelectron bands up to 20 eV, of 50 small closed-shell molecules with no metal (matched in order), G₀W₀ is off by a mean of 0.24 eV (1.6%) and at most 1.0 eV, which passes the limit of 3% that was set beforehand. On 58 measured first bands of closed shells, many with heavy atoms, G₀W₀ is off by a mean of 0.15 eV (1.3%) and at most 0.5 eV, which passes the limit of 3% that was set beforehand. Radicals' aren't checked.", "On 16 measured polarisabilities (of hydrides, halides, three metallocenes and OsO4), ωB97M-V is off by a mean of 0.31 Å³ (3.6%), which passes the limit of 6% that was set beforehand, as do its trends. It had no case like this one, so this counts as unchecked."], "vertical_ionisation_energy_eV": {"ωB97M-V": 8.43, "PBE0-D3(BJ)": 8.62, "r²SCAN-D4": 8.61, "B2GP-PLYP-D3(BJ)": 8.55, "CCSD(T)": 8.55}, "Hartree–Fock_orbitals_[binding_eV,kinetic_eV,electrons]": [[9.9, 45.4, 1, "moved to the ionisation energy"], [14.4, 47.9, 2], [15.2, 33.6, 3], [15.9, 35.7, 1], [17.5, 70.5, 1], [18.0, 62.7, 2], [19.2, 71.0, 1], [19.5, 60.8, 2], [22.5, 57.0, 1], [23.5, 50.0, 1], [27.6, 39.7, 1], [28.4, 42.9, 1], [43.7, 100.6, 2], [306.6, 436.0, 4], [715.4, 1013.4, 2]], "BEB_cross_section_Å²": {"10 eV": 0.125, "12 eV": 0.283, "15 eV": 0.506, "20 eV": 1.45, "30 eV": 3.33, "50 eV": 5.19, "70 eV": 5.78, "100 eV": 5.87, "200 eV": 4.94, "500 eV": 3.04, "1000 eV": 1.88}, "its_peak": {"eV": 88, "Å²": 5.9}, "BEB_rate_coefficient_for_Maxwellian_electrons_m³_per_s": {"kT = 2 eV": {"value": 1.5e-16, "with_the_methods'_highest_and_lowest_ionisation_energies": [1.3e-16, 1.5e-16]}, "kT = 3 eV": {"value": 9.6e-16, "with_the_methods'_highest_and_lowest_ionisation_energies": [8.9e-16, 9.6e-16]}, "kT = 5 eV": {"value": 5.9e-15, "with_the_methods'_highest_and_lowest_ionisation_energies": [5.7e-15, 5.9e-15]}, "kT = 10 eV": {"value": 3.3e-14, "with_the_methods'_highest_and_lowest_ionisation_energies": [3.3e-14, 3.3e-14]}}, "on_G₀W₀'s_levels": {"G₀W₀_levels_[binding_eV,kinetic_eV,electrons,make-up]": [[8.7, 47.7, 1, "72% C 2p"], [13.4, 62.1, 2, "45% F 2p, 34% C 2p"], [14.5, 40.3, 2, "46% C 2p, 31% H 1s"], [14.6, 34.4, 1, "51% C 2p, 37% H 1s"], [14.9, 43.8, 1, "44% C 2p, 27% H 1s"], [15.9, 59.7, 1, "58% F 2p, 30% C 2p"], [16.6, 58.5, 2, "45% F 2p, 40% C 2p"], [16.9, 62.5, 1, "61% F 2p, 31% C 2p"], [17.9, 53.5, 2, "43% F 2p, 34% C 2p"], [20.7, 56.1, 1, "32% F 2p, 26% C 2s"], [21.2, 52.9, 1, "29% C 2s, 25% F 2p"], [24.8, 42.1, 2, "56% C 2s, 24% H 1s"], [37.9, 100.4, 2, "78% F 2s"], [280.6, 435.5, 4, "99% C 1s", "DFT's"], [673.9, 1012.8, 2, "100% F 1s", "DFT's"]], "BEB_cross_section_Å²": {"10 eV": 0.0956, "12 eV": 0.241, "15 eV": 0.529, "20 eV": 1.68, "30 eV": 3.76, "50 eV": 5.74, "70 eV": 6.35, "100 eV": 6.42, "200 eV": 5.39, "500 eV": 3.31, "1000 eV": 2.04}, "its_peak": {"eV": 88, "Å²": 6.46}, "BEB_rate_coefficient_for_Maxwellian_electrons_m³_per_s": {"kT = 2 eV": 1.3e-16, "kT = 3 eV": 9.6e-16, "kT = 5 eV": 6.4e-15, "kT = 10 eV": 3.7e-14}, "agreement": "Its first level, at 8.67 eV, is 3% above ωB97M-V's vertical ionisation energy. Its peak is 10% above that on Hartree–Fock's levels, and its rate at kT = 3 eV is within 1% of theirs."}, "in_ωB97M-V": {"dipole_moment_D": 1.64, "mean_polarisability_Å³": 4.28}, "atoms_in_ωB97X-D3(BJ)_Å": "F 0.000 0.000 0.000; C -0.688 -0.988 0.612; C -2.153 -0.962 0.402; H -0.104 -1.897 0.720; H -2.625 -1.750 0.991; H -2.572 0.002 0.706; H -2.414 -1.119 -0.654", "run_times": ["ωB97X-D3(BJ) relaxations of a neutral species, with its vibrations, and its single points in four functionals and with spin–orbit coupling, and its ions at that structure, its Hartree–Fock orbitals and its dipole in small fields, in PySCF (7 atoms): 179 s on 4 vCPUs (AMD EPYC).", "ωB97X-D3(BJ) single points of a neutral and its cation, with the neutral's Hartree–Fock orbitals and G0W0 levels, in PySCF (7 atoms): 14 s on 4 vCPUs (AMD EPYC)."]}